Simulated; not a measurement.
{"formula": "AsS2", "space_group": "P2_1", "property": "point defect", "of": {"defect": "interstitial H"}, "method": {"name": "r²SCAN+rVV10 supercell at one k-point, searched from several starting structures in PBEsol, corrected for its size, and set against HSE06's band edges", "program": "VASP 6.6.1, with our DFT code for the band edges and the permittivity, and pydefect 0.10.1 for the correction", "known_error": "Hydrogen's levels were 0.07 eV from measured ones on average in eight semiconductors; formation energies were 0.5 eV off for Schottky and Frenkel pairs, nearly all in halides, and a like calculation of neutral oxygen vacancies was 0.8 eV off."}, "notes": ["Charges from +1 to −1 were calculated, in a supercell of 72 atoms whose images lie 10.0 Å apart. There, at one mean-value k-point, away from Γ, VASP relaxed 13 defect structures with PBEsol, and then, with r²SCAN+rVV10, the best at each charge that the defect held. A relaxation stops, often at its first step in the second functional, once it is predicted to gain under 4 meV more in the first or 8 meV in the second, and that gain is counted. One that runs out of steps may have up to 50 meV left. The size correction (after Kumagai and Oba) uses a static permittivity of 7.4 to 13.7 by axis.", "H₂ is taken as no richer than at 1000 K and 1 bar, and all else is at 0 K. Steam and hydrogen's other gaseous compounds are counted only as solids at 0 K, so in a crystal that hydrogen reduces easily the true formation energy is higher.", "Only its likeliest places were calculated, so a lower one may have been missed. Only the nearest neighbours are listed, so longer bonds may be left out.", "The remaining notes are on the crystal's structure and ground state.", "The gap in r²SCAN+rVV10 is typically 20 to 30% too narrow, by our tests."], "caution": "The crystal's structure or ground state is in some doubt; see the notes after the results.", "structure": {"cell": {"a": 7.154, "b": 10.007, "c": 7.922, "beta": 106.16}, "sites": [["As", "2a", 0.0355, 0, 0.3759], ["As", "2a", 0.1107, 0.5092, 0.1562], ["As", "2a", 0.2676, 0.2839, 0.9375], ["As", "2a", 0.4055, 0.2906, 0.4684], ["S", "2a", 0.0509, 0.2848, 0.6594], ["S", "2a", 0.0532, 0.2877, 0.1117], ["S", "2a", 0.237, 0.9742, 0.6592], ["S", "2a", 0.2693, 0.0007, 0.2194], ["S", "2a", 0.3186, 0.5054, 0.9783], ["S", "2a", 0.3191, 0.5065, 0.4359], ["S", "2a", 0.3616, 0.7885, 0.6858], ["S", "2a", 0.3957, 0.8154, 0.2457]], "relaxed_in": "r²SCAN+rVV10", "starting_structure": "a calculated one from the Materials Project"}, "values": {"host_band_gap_eV": 2.06, "stable_charges": [1, -1], "further_charges_may_be_stable": true, "transition_levels": [{"charges": "+1/-1", "above_valence_band_eV": 1.35, "below_conduction_band_eV": 0.71}], "formation_energy_with_fermi_level_at_valence_band_top_eV": {"+1": 0.16, "0": 1.53, "-1": 2.86}, "formation_energy_with_fermi_level_in_mid_gap_eV": 1.19, "growth_for_these_energies": {"favours_the_defect": "most", "chemical_potentials_from_elements_at_0_K_eV": {"H": -0.71}, "in_equilibrium_with": ["H₂ gas at 1000 K and 1 bar"]}, "capture_of_a_carrier": {"charge_before": -1, "captures": "hole", "zero_phonon_line_eV": 1.33, "relaxation_energy_eV": 0.82, "mean_phonon_energy_meV": null, "huang_rhys_factor": null, "classical_barrier_to_nonradiative_capture_eV": null, "emission_peak_if_radiative_eV": 0.51, "emission_width_at_300_K_eV": 0.49}}, "ground_state": {"method": "r²SCAN+rVV10", "program": "our DFT code", "energy_above_hull_meV_per_atom": 18, "magnetic_order": "none"}, "notes_on_the_results": {"notes": ["Aligned by the mean electrostatic potential, HSE06's valence-band top lies 0.31 eV below r²SCAN+rVV10's, and its conduction-band bottom 0.31 eV above r²SCAN+rVV10's, whose gap is 1.43 eV with the supercell's settings. Unless it is said below, a deep level stays put while those edges move, so its depth changes by that edge's shift.", "The level (+1/−1) takes more than one electron at once, but there the charge 0 lies 0.02 eV higher, so near that a negative U isn't shown.", "At a charge of +1, it has 1 S at 1.36 Å. At a charge of −1, it has 1 As at 1.54 Å.", "At a charge of −1 the defect can capture a hole from the valence-band top, which frees 1.33 eV. The atoms then rearrange, by 7.8 amu^½ Å in mass-weighted distance, and give 0.82 eV to phonons, so the emission peaks at 0.51 eV. Of that relaxation, 0.05 eV is the correction for the cell's size, mostly for the ions' polarisation beyond it. The motion and its forces are only those within the cell. An atom moves by 1.5 Å or more, so that distance is too long if a like site lies nearer. By the forces that set off that motion, the phonons' mean energy is 17 meV, and so the Huang–Rhys factor is 48. That makes the band 0.28 eV wide at half its height in the cold, and 0.49 eV at 300 K. The two states' parabolas cross 0.08 eV up, which is the classical barrier to capture without light. Any error in HSE06's gap passes into these energies. This capture is at the level (0/−1), 1.33 eV above the valence-band top and 0.73 eV below the conduction-band bottom. That isn't among the levels above, since the state at a charge of 0 misses being stable by 0.02 eV where it comes nearest. In that state, with one unpaired electron and 53% of the atoms' spin on one As, it has 1 S at 1.33 Å. One pair of parabolas doesn't describe so long a move, so the phonons' energy, the Huang–Rhys factor and the barrier can't be trusted. In our tests in GaN, this method's emission peaks were 0.15 to 0.9 eV too low.", "The remaining notes are on the crystal's structure and ground state.", "Only estimates put some other structures of this formula higher, so one may still be lower. They rest partly on a stored DFT result in ABINIT's r²SCAN, shifted by a fit to the scale of our DFT code's r²SCAN+rVV10, and partly on a structure that a learned potential relaxed, and DFT didn't."]}, "run_times": {"this_property": ["Our DFT code, r²SCAN single point (24 atoms, 20 k-points): 17 s on 4 vCPUs (AMD EPYC).", "Our DFT code, r²SCAN single point (24 atoms, 72 k-points): 19 s on 16 vCPUs (AMD EPYC).", "Our DFT code, r²SCAN single point with band energies, 2 runs (24 atoms): 12 s (40 k-points, bands at 4 k-points) and 29 s (20 k-points, bands at 69 k-points) on 16 vCPUs (AMD EPYC).", "Our DFT code, r²SCAN single point with band energies (24 atoms, 20 k-points, bands at 5 k-points): 25 s on 4 vCPUs (AMD EPYC).", "Our DFT code, HSE06 single point (24 atoms, 36 k-points): 2.6 min on 32 vCPUs (AMD EPYC).", "Our DFT code, r²SCAN DFPT Γ-point phonons, permittivity and Born charges with their ground state (24 atoms, 40 k-points, 40-point k-mesh for the density and further k-points of its own for the field's response): 3.9 min on 16 vCPUs (AMD EPYC).", "pydefect, finite-size charge corrections, 14 runs: 2 to 3 s each on 4 vCPUs, summing to 35 s.", "Its runs, timed or not, include those on the perfect crystal, and any on an element, but not those behind its hull of competing phases."]}}